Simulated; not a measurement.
{"formula": "Na2Ca3B5O8(SO4)2(OH)2Cl", "space_group": "C2/c", "property": "electric field gradients and quadrupole couplings", "method": {"name": "r²SCAN", "program": "dft", "known_error": "In our tests on 74 crystals, 83 quadrupole couplings of various elements lay typically 10% from the measured ones, and within 25% four times in five, though small ones can be far off."}, "notes": ["The gradients are for atoms at rest. Vzz is the tensor's principal value of largest size. A coupling is the size of eQVzz/h, for the isotope's tabulated quadrupole moment Q (Stone, IAEA, INDC(NDS)-0833, 2021). A site's number counts its element's sites in the structure's order.", "Our tests had no ²H. Where water or a CH₃, NH₃ or NH₄ group turns, a measured coupling is an average, and can be far smaller.", "The remaining notes are on the crystal's structure and ground state.", "The gap in r²SCAN is typically 20 to 30% too narrow, by our tests."], "caution": "Some of these results are doubtful; see the notes after them.", "values": {"sites": {"Na": {"Vzz_1e21_V_per_m2": 0.68, "asymmetry": 0.79, "isotope": "23Na", "quadrupole_coupling_size_MHz": 1.72, "highest_NQR_line_MHz": 0.942}, "Ca1": {"Vzz_1e21_V_per_m2": -1.88, "asymmetry": 0.23, "isotope": "43Ca", "quadrupole_coupling_size_MHz": 1.85, "highest_NQR_line_MHz": 0.395}, "Ca2": {"Vzz_1e21_V_per_m2": -1.03, "asymmetry": 0.94, "isotope": "43Ca", "quadrupole_coupling_size_MHz": 1.02, "highest_NQR_line_MHz": 0.198}, "H": {"Vzz_1e21_V_per_m2": 3.95, "asymmetry": 0.08, "isotope": "2H", "quadrupole_coupling_size_MHz": 0.273, "highest_NQR_line_MHz": 0.21}, "B1": {"Vzz_1e21_V_per_m2": -0.76, "asymmetry": 0.5, "isotope": "11B", "quadrupole_coupling_size_MHz": 0.75, "highest_NQR_line_MHz": 0.391}, "B2": {"Vzz_1e21_V_per_m2": -0.49, "asymmetry": 0.75, "isotope": "11B", "quadrupole_coupling_size_MHz": 0.476, "highest_NQR_line_MHz": 0.26}, "B3": {"Vzz_1e21_V_per_m2": 2.54, "asymmetry": 0.21, "isotope": "11B", "quadrupole_coupling_size_MHz": 2.49, "highest_NQR_line_MHz": 1.25}, "S": {"Vzz_1e21_V_per_m2": 1.33, "asymmetry": 0.75, "isotope": "33S", "quadrupole_coupling_size_MHz": 2.23, "highest_NQR_line_MHz": 1.21}, "Cl": {"Vzz_1e21_V_per_m2": 2.13, "asymmetry": 0.6, "Vzz_axis": "at 64° to the line to its nearest atom, an H", "isotope": "35Cl", "quadrupole_coupling_size_MHz": 4.21, "highest_NQR_line_MHz": 2.23}, "O1": {"Vzz_1e21_V_per_m2": 13.0, "asymmetry": 0.09, "isotope": "17O", "quadrupole_coupling_size_MHz": 8.08, "highest_NQR_line_MHz": 2.42}, "O2": {"Vzz_1e21_V_per_m2": 9.22, "asymmetry": 0.93, "isotope": "17O", "quadrupole_coupling_size_MHz": 5.71, "highest_NQR_line_MHz": 1.53}, "O3": {"Vzz_1e21_V_per_m2": 7.43, "asymmetry": 0.14, "isotope": "17O", "quadrupole_coupling_size_MHz": 4.6, "highest_NQR_line_MHz": 1.37}, "O4": {"Vzz_1e21_V_per_m2": 13.0, "asymmetry": 0.12, "isotope": "17O", "quadrupole_coupling_size_MHz": 8.07, "highest_NQR_line_MHz": 2.42}, "O5": {"Vzz_1e21_V_per_m2": 13.0, "asymmetry": 0.04, "isotope": "17O", "quadrupole_coupling_size_MHz": 8.07, "highest_NQR_line_MHz": 2.42}, "O6": {"Vzz_1e21_V_per_m2": 7.79, "asymmetry": 0.38, "isotope": "17O", "quadrupole_coupling_size_MHz": 4.82, "highest_NQR_line_MHz": 1.41}, "O7": {"Vzz_1e21_V_per_m2": 11.7, "asymmetry": 0.89, "isotope": "17O", "quadrupole_coupling_size_MHz": 7.22, "highest_NQR_line_MHz": 1.95}, "O8": {"Vzz_1e21_V_per_m2": 7.37, "asymmetry": 0.12, "isotope": "17O", "quadrupole_coupling_size_MHz": 4.56, "highest_NQR_line_MHz": 1.36}, "O9": {"Vzz_1e21_V_per_m2": 13.1, "asymmetry": 0.02, "isotope": "17O", "quadrupole_coupling_size_MHz": 8.08, "highest_NQR_line_MHz": 2.42}}}, "structure": {"cell": {"a": 10.088, "b": 7.825, "c": 18.704, "beta": 92.82}, "sites": [["Na", "8f", 0.157, 0.2775, 0.0764], ["Ca", "4e", 0, 0.3928, 0.25], ["Ca", "8f", 0.0879, 0.2595, 0.5975], ["H", "8f", 0.1523, 0.0551, 0.423], ["B", "4e", 0, 0.8067, 0.25], ["B", "8f", 0.1658, 0.0137, 0.8175], ["B", "8f", 0.2397, 0.2694, 0.7496], ["S", "8f", 0.1376, 0.477, 0.4223], ["Cl", "4a", 0, 0, 0], ["O", "8f", 0.0128, 0.4548, 0.3759], ["O", "8f", 0.0397, 0.1017, 0.8151], ["O", "8f", 0.1105, 0.3114, 0.7297], ["O", "8f", 0.1352, 0.345, 0.9499], ["O", "8f", 0.1383, 0.3542, 0.4809], ["O", "8f", 0.154, 0.1425, 0.2725], ["O", "8f", 0.22, 0.0338, 0.3891], ["O", "8f", 0.2291, 0.3709, 0.2096], ["O", "8f", 0.2471, 0.0446, 0.6223]], "relaxed_in": "r²SCAN", "starting_structure": "a calculated one from the Materials Project"}, "ground_state": {"method": "r²SCAN", "program": "dft", "energy_above_hull_meV_per_atom": 0, "magnetic_order": "none"}, "notes_on_the_results": {"notes": ["By Löwdin's projections, Cl's p orbital along the axis of Vzz holds 1.85 electrons, and the two across it 1.88 each on average. These counts move charge from anions to cations, so they compare only between sites with like neighbours, and to about 0.03 electron. In our tests an imbalance of under 0.2 electron followed the gradient poorly.", "Where the asymmetry is near 1, Vzz's sign and axis say little."]}, "run_times": {"this_property": ["r²SCAN single point with electric field gradients (66 atoms, 50 k-points): 25 s on 16 vCPUs (AMD EPYC).", "r²SCAN single point (66 atoms, 50 k-points): 44 s on 16 vCPUs (AMD EPYC).", "Together these used 18 vCPU-minutes."]}}